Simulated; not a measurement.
{"formula": "C6H4INS2", "space_group": "P2_12_12_1", "property": "electric field gradients and quadrupole couplings", "method": {"name": "r²SCAN+rVV10", "program": "dft", "known_error": "In our tests on 74 crystals, 83 quadrupole couplings of various elements lay typically 10% from the measured ones, and within 25% four times in five, though small ones can be far off."}, "notes": ["The gradients are for atoms at rest. Vzz is the tensor's principal value of largest size. A coupling is the size of eQVzz/h, for the isotope's tabulated quadrupole moment Q (Stone, IAEA, INDC(NDS)-0833, 2021). A site's number counts its element's sites in the structure's order.", "Spin–orbit coupling is left out, which can move the gradients at and beside I. In our tests it moved some heavy elements' by next to nothing, and Bi's in Bi₂Se₃ by over half.", "Our tests had no ²H, and no ¹⁴N in a molecule. Where water or a CH₃, NH₃ or NH₄ group turns, a measured coupling is an average, and can be far smaller.", "The remaining notes are on the crystal's structure and ground state.", "With spin–orbit coupling a gap in r²SCAN+rVV10 is usually too narrow, so it needn't be nearer the real one than the gap without."], "caution": "The crystal's structure or ground state is in some doubt; see the notes after the results.", "values": {"sites": {"C1": {"Vzz_1e21_V_per_m2": 3.03, "asymmetry": 0.46}, "C2": {"Vzz_1e21_V_per_m2": 2.78, "asymmetry": 0.49}, "C3": {"Vzz_1e21_V_per_m2": 3.38, "asymmetry": 0.02}, "C4": {"Vzz_1e21_V_per_m2": 3.3, "asymmetry": 0.08}, "C5": {"Vzz_1e21_V_per_m2": -2.21, "asymmetry": 0.44}, "C6": {"Vzz_1e21_V_per_m2": -2.13, "asymmetry": 0.16}, "H1": {"Vzz_1e21_V_per_m2": 2.79, "asymmetry": 0.06, "isotope": "2H", "quadrupole_coupling_size_MHz": 0.193, "highest_NQR_line_MHz": 0.148}, "H2": {"Vzz_1e21_V_per_m2": 2.84, "asymmetry": 0.08, "isotope": "2H", "quadrupole_coupling_size_MHz": 0.196, "highest_NQR_line_MHz": 0.151}, "H3": {"Vzz_1e21_V_per_m2": 2.82, "asymmetry": 0.05, "isotope": "2H", "quadrupole_coupling_size_MHz": 0.195, "highest_NQR_line_MHz": 0.148}, "H4": {"Vzz_1e21_V_per_m2": 2.85, "asymmetry": 0.06, "isotope": "2H", "quadrupole_coupling_size_MHz": 0.197, "highest_NQR_line_MHz": 0.15}, "N": {"Vzz_1e21_V_per_m2": -7.56, "asymmetry": 0.58, "isotope": "14N", "quadrupole_coupling_size_MHz": 3.74, "highest_NQR_line_MHz": 3.34}, "S1": {"Vzz_1e21_V_per_m2": 15.9, "asymmetry": 0.36, "isotope": "33S", "quadrupole_coupling_size_MHz": 26.6, "highest_NQR_line_MHz": 13.6}, "S2": {"Vzz_1e21_V_per_m2": 19.6, "asymmetry": 0.34, "isotope": "33S", "quadrupole_coupling_size_MHz": 32.8, "highest_NQR_line_MHz": 16.7}, "I": {"Vzz_1e21_V_per_m2": 20.6, "asymmetry": 0.42, "Vzz_axis": "towards a neighbouring S", "isotope": "127I", "quadrupole_coupling_size_MHz": 343, "highest_NQR_line_MHz": 99.6}}}, "structure": {"cell": {"a": 5.12, "b": 9.253, "c": 16.607}, "sites": [["C", "4a", 0.0481, 0.0312, 0.4601], ["C", "4a", 0.0265, 0.2198, 0.3257], ["C", "4a", 0.1428, 0.7354, 0.1101], ["C", "4a", 0.1336, 0.6412, 0.0438], ["C", "4a", 0.2083, 0.1069, 0.3285], ["C", "4a", 0.2221, 0.0152, 0.396], ["H", "4a", 0.0533, 0.9574, 0.5107], ["H", "4a", 0.0209, 0.2917, 0.2744], ["H", "4a", 0.2714, 0.6536, 0.9947], ["H", "4a", 0.2842, 0.8226, 0.1109], ["N", "4a", 0.074, 0.5705, 0.6989], ["S", "4a", 0.0407, 0.1172, 0.8868], ["S", "4a", 0.0704, 0.9384, 0.7542], ["I", "4a", 0.037, 0.6328, 0.3967]], "relaxed_in": "r²SCAN+rVV10", "starting_structure": "a measured one from the Crystallography Open Database"}, "ground_state": {"method": "r²SCAN+rVV10", "program": "dft", "energy_above_hull_meV_per_atom": 327, "magnetic_order": "none"}, "notes_on_the_results": {"notes": ["By Löwdin's projections, I's p orbital along the axis of Vzz holds 1.74 electrons, and the two across it 1.90 each on average. These counts move charge from anions to cations, so they compare only between sites with like neighbours, and to about 0.03 electron. In our tests an imbalance of under 0.2 electron followed the gradient poorly.", "The remaining notes are on the crystal's structure and ground state.", "In our tests on crystals of molecules, so narrow a gap in r²SCAN+rVV10 was typically 25 to 40% narrower than HSE06's, which may itself be too narrow."]}, "run_times": {"this_property": ["r²SCAN+rVV10 single point with electric field gradients (56 atoms, 60 k-points): 16 s on 16 vCPUs (AMD EPYC).", "r²SCAN+rVV10 single point (56 atoms, 60 k-points): 56 s on 16 vCPUs (Intel Xeon).", "Together these used 19 vCPU-minutes."]}}